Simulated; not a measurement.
{"formula": "RhV3S6", "space_group": "P-1", "property": "plasma frequency and Fermi velocity", "method": {"name": "r²SCAN", "program": "The DFT code and BoltzTraP2 26.3.1", "known_error": "In our tests on 28 metals, its plasma frequencies missed the measured ones by 13% in the median and were mostly too high, most of all in the magnets Fe and FeSn, at 1.7 and 2.6 times the measured."}, "notes": ["BoltzTraP2 interpolated the bands from 900 irreducible k-points. The sums over the Fermi surface are at 300 K, without spin–orbit coupling. The plasma frequency is Drude's, unscreened. All electrons are taken to have one mean free path λ, which isn't calculated. Correlations that make electrons heavier are left out.", "These are the figures of the magnetic order that is given, and can change much with that order.", "The remaining notes are on the crystal's structure and ground state.", "r²SCAN can give a metal moments that are too large, or that the real one lacks, and can choose the wrong order."], "caution": "Some of these results are doubtful; see the notes after them.", "values": {"plasma_frequency_eV": 0.28, "rms_fermi_velocity_1e5_m_per_s": 1.26, "resistivity_times_mean_free_path_1e-16_ohm_m2": 879, "lowest_plasma_frequency_eV": 0.22, "highest_plasma_frequency_eV": 0.33, "resistivity_times_mean_free_path_along_best_axis_1e-16_ohm_m2": 654, "resistivity_times_mean_free_path_along_worst_axis_1e-16_ohm_m2": null}, "structure": {"cell": {"a": 5.844, "b": 5.91, "c": 6.522, "alpha": 90.22, "beta": 116.41, "gamma": 120.05}, "sites": [["Rh", "1a", 0, 0, 0], ["V", "1g", 0, 0.5, 0.5], ["V", "2i", 0.3513, 0.1745, 0.5157], ["S", "2i", 0.1584, 0.9132, 0.7462], ["S", "2i", 0.1577, 0.7457, 0.2449], ["S", "2i", 0.4986, 0.5899, 0.7507]], "relaxed_in": "r²SCAN", "starting_structure": "a calculated one from the Alexandria database"}, "ground_state": {"method": "r²SCAN", "program": "dft", "energy_above_hull_meV_per_atom": 40, "magnetic_order": "antiferromagnetic"}, "notes_on_the_results": {"notes": ["The plasma frequency is 0.33 eV at 19° from the normal to the ab plane, 0.26 at 16° from [11−1] and 0.22 at 14° from [1−10], with a root mean square of 0.28. On their own k-mesh, these sums have 0.031 states per eV and atom at the Fermi level.", "The resistivity times λ is 654 × 10⁻¹⁶ Ω m² at 19° from the normal to the ab plane, 947 at 17° from [11−1] and 1200 at 7° from b, with a harmonic mean of 879. A product of over 999 isn't given as a value, since it is only rough, and the k-mesh's noise can make it far too low.", "In this method it has few carriers, whose number rests on a slight overlap of the bands, so these figures are only rough.", "The remaining notes are on the crystal's structure and ground state.", "The ground state's bands, in r²SCAN, touch or overlap only slightly, and that functional can close a real gap."]}, "run_times": {"this_property": ["r²SCAN single point with band energies, 6 runs (20 atoms, 352 k-points, spin-polarised): from 80 s (bands at 114 k-points) to 1.8 min (bands at 450 k-points) on 16 vCPUs (AMD EPYC), summing to 9.2 min.", "BoltzTraP2, band interpolation and Boltzmann transport, 3 runs (20 atoms, 16 bands): from 3 s (114 irreducible k-points) to 6 s (900 irreducible k-points) on 4 vCPUs (AMD EPYC), summing to 13 s.", "Together these used 2.5 vCPU-hours."]}}